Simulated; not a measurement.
{"subject": "Diffusion of one Sb adatom on bare WC(0001), ending in W", "series": ["Adatoms on bare WC(0001), ending in W, in which the adatom changes", "Sb adatoms on bare faces of compounds and semiconductors, in which the substrate changes"], "substrate": "The cell has W₄₈C₃₆ and one adatom, in 10.07 × 10.07 Å at 120°, and is 24.0 Å high. The slab was cut from the bulk crystal, with 7 atomic layers, and W outermost on both sides. The lowest 3 are held at the bulk's places. Its lattice constants are r²SCAN+rVV10's. The clean slab was relaxed in each semilocal method, also from one random shake, which found nothing lower by over 0.02 eV.", "method": {"r²SCAN+rVV10": "Plane-wave PAW in the DFT code, with a cutoff of 450 eV (the middle of a smooth one), 3 × 3 k-points centred on Γ, Gaussian smearing of 0.15 eV extrapolated to zero, and a dipole correction. Sites and saddles were run without spin, unless a test of each found a lower magnetic state. Each site and saddle is converged to 0.03 eV/Å on DFT's own forces, and each saddle's DFT curvature along its path is negative or nearly zero, unless a doubt says otherwise. Forces had an SCF tolerance of 1e-6 eV an atom, which is looser than the default. Each energy had the default, and the program's search for lower electronic states.", "rev-vdW-DF2": "Converged in the same way in the same cell, with a cutoff of 420 eV. r²SCAN+rVV10's points didn't give its barriers, so it had a search of its own, from those paths.", "RPBE": "Converged in the same way in the same cell, with a cutoff of 420 eV. Its points began at r²SCAN+rVV10's, and it had no search of its own for other sites or paths.", "search": "The learned potential PET-MAD-S v1.6.0, corrected to this case's 14 r²SCAN+rVV10 points, proposed the structures. From 6 unlike places it found 1 site and traced 2 paths between sites. Exchange with the surface's atoms isn't covered. Every energy here is DFT's, but which sites a saddle joins, and the stability of each point in other directions, rest on that corrected potential.", "left_out": "The energies have no zero-point or thermal part, and no spin–orbit coupling. The cell is neutral, and the surface has no defects but those named."}, "known_errors": ["Against 87 measured barriers on flat faces, mostly of metals, r²SCAN+rVV10's median error is 26% (0.08 eV), more often too high than too low, which misses our mark of 20%. Between cases that share an adatom or a substrate and differ by over 0.1 eV, it has the right order in 169 of 186 pairs, with a mean error of 47% of the mean difference. The measurements have errors too, and those of different laboratories sometimes differ severalfold. Only 9 of them aren't on metals (Ge(001), Si(001), TiO2(110), graphene), and there the median error is 31% (0.09 eV), or 26% in PBEsol.", "Against 26 measured adsorption energies of metal atoms, nearly all on metals, r²SCAN+rVV10's median error is 26% (0.53 eV; always guessing the measured median gives 15%), and it binds too strongly in 21. That misses our mark of 10%.", "A harder search from other starts, begun on another potential, was made for 19 random cases of this sort (4 slower ones, on the less symmetric faces above all, had not ended, and may do worse). It changed 1 of 18 barriers by over 0.03 eV (+0.12 eV), and 3 more had a value in only one of the searches. Rearranged structures are only met by chance, and it met one over 0.1 eV below the usual search's lowest in 4 of those cases. In one its lowest site was 0.1 eV (3%) lower.", "Thicker or wider slabs of this sort weren't tried with an adatom."], "meanings": "An adsorption energy is from the clean slab and the free atom, and is negative where the atom binds. A barrier for hopping is the highest saddle on the lowest route that was found from the adatom's lowest site to a copy of it, less that site's energy. A structure counts as rearranged, and not as a site, if an atom of the slab has left its place, or if the adatom lies over 2 Å below where it would touch the slab from above (by covalent radii).", "energies_eV": {"barrier for hopping, in the easiest direction": {"r²SCAN+rVV10": 0.469, "rev-vdW-DF2": 0.454, "RPBE": 0.433}, "adsorption energy": {"r²SCAN+rVV10": -4.636, "rev-vdW-DF2": -4.59, "RPBE": -3.848}}, "agreement_between_methods": ["The barrier for hopping spans 0.036 eV among these 3 methods, or 8% of their mean size.", "The adsorption energy spans 0.788 eV among these 3 methods, or 18% of their mean size.", "They agree on the sign of each energy that more than one of them gives."], "rates_per_second": {"about": "At 25, 100, 250 and 400 °C, for crossing one copy of that saddle from the site that its barrier counts from, by transition-state theory with no tunnelling or recrossing. Every method takes r²SCAN+rVV10's prefactors, which treat the adatom alone, on a held slab, as a quantum harmonic oscillator. The prefactors haven't been checked against measurements, and an error of 0.1 eV in a barrier changes a rate 49-fold at 25 °C and 5.6-fold at 400 °C.", "hopping, in the easiest direction": {"prefactor": "1.6e12, 1.6e12, 1.6e12, 1.6e12 (from vibrations of 1.5, 3.1 and 5.4 THz at the site, and 2.9 and 5.5 THz across the saddle)", "r²SCAN+rVV10": "1.9e4, 7.3e5, 4.7e7, 4.8e8", "rev-vdW-DF2": "3.3e4, 1.2e6, 6.6e7, 6.2e8", "RPBE": "7.5e4, 2.2e6, 1.1e8, 9.0e8", "fastest_over_slowest": "4.1, 3.1, 2.2, 1.9"}}, "routes_in_r²SCAN+rVV10": {"barrier for hopping, in the easiest direction": "Routes of this height span the whole plane. On the corrected potential one of them has 2 moves, of 1.9 and 1.1 Å, and advances by (0.0, 2.9) Å."}, "sites_and_saddles_in_r²SCAN+rVV10": {"lowest site": {"nearest_neighbours_A": "2 W at 2.68, 1 W at 3.18", "height_over_the_clean_slab's_outermost_atom_A": 2.21, "most_displaced_atom_of_the_slab": "W, by 0.10 Å", "adatom's_Bader_charge_e": -0.34, "adatom's_Hirshfeld_moment_muB": 0.0, "change_in_the_work_function_eV": -0.15, "atoms_around_the_adatom_A": "Sb 0.00 0.00 0.00; W 1.21 -1.00 -2.18; W -1.47 0.55 -2.18; W 1.16 2.00 -2.19; W -1.38 -2.39 -2.19; C 0.29 0.51 -3.51"}, "saddle of the hop": {"energy_over_the_lowest_site_eV": 0.469, "nearest_neighbours_A": "1 W at 2.61, 2 W at 2.95", "height_over_the_clean_slab's_outermost_atom_A": 2.25, "most_displaced_atom_of_the_slab": "W, by 0.09 Å", "adatom's_Bader_charge_e": -0.34, "adatom's_Hirshfeld_moment_muB": 0.0, "change_in_the_work_function_eV": -0.15, "adatom's_rough_share_of_the_motion_along_the_path": 0.93, "atoms_around_the_adatom_A": "Sb 0.00 0.00 0.00; W 1.38 0.00 -2.22; W -1.28 -1.45 -2.22; W -1.28 1.45 -2.22; C 0.44 -1.45 -3.57; C 0.44 1.45 -3.57; W 1.30 -2.93 -2.24; W 1.30 2.94 -2.24; C -2.07 0.00 -3.61"}}, "in_the_other_searches": {"rev-vdW-DF2": {"lowest site": {"nearest_neighbours_A": "2 W at 2.72, 1 W at 3.02", "size_of_the_adatom's_moment_muB": 0.0}, "saddle of the easiest hop": {"nearest_neighbours_A": "1 W at 2.63, 2 W at 2.95", "size_of_the_adatom's_moment_muB": 0.0}}}, "clean_surface": {"work_function_eV": {"r²SCAN+rVV10": 5.18, "rev-vdW-DF2": 5.11, "RPBE": 4.81}, "top_layer's_d_band_centre_from_the_Fermi_level_eV": {"r²SCAN+rVV10": {"W": 0.45}}}, "free_atom": {"moment_muB": {"r²SCAN+rVV10": 3.0, "rev-vdW-DF2": 3.0, "RPBE": 3.0}}, "run_times": ["r²SCAN+rVV10 relaxation of a clean slab (84 atoms): 477 s on 16 vCPUs (Intel Xeon).", "search for sites and paths on the learned potential PET-MAD-S v1.6.0 (85 atoms): 84 s on 8 vCPUs (Intel Xeon).", "r²SCAN+rVV10 single points that steer the search in the DFT code, 2 runs (85 atoms): 16 to 20 s each on one H100.", "search for sites and paths on the learned potential PET-MAD-S v1.6.0, corrected to the DFT points so far, 6 runs (85 atoms): 84 to 311 s each on 8 vCPUs (AMD EPYC, Intel Xeon).", "r²SCAN+rVV10 points that settle a minimum, and its search for lower states, in the DFT code, 2 runs (85 atoms): 42 to 55 s each on one H100.", "r²SCAN+rVV10 points that settle a saddle, and its search for lower states, in the DFT code (85 atoms): 49 s on one H100.", "r²SCAN+rVV10 single point of a clean slab, with the search for lower states, in the DFT code (84 atoms): 567 s on 16 vCPUs (AMD EPYC).", "r²SCAN+rVV10 states of a free atom in the DFT code (1 atoms): 40 s on 8 vCPUs (AMD EPYC).", "r²SCAN+rVV10 single points for the adatom's vibrations in the DFT code, 2 runs (85 atoms): 18 to 26 s each on one H100.", "rev-vdW-DF2 relaxation of a clean slab, 2 runs (84 atoms): 36 to 369 s each on 16 vCPUs (AMD EPYC).", "rev-vdW-DF2 single point of a clean slab, with the search for lower states, in the DFT code (84 atoms): 295 s on 16 vCPUs (AMD EPYC).", "rev-vdW-DF2 states of a free atom in the DFT code (1 atoms): 35 s on 8 vCPUs (Intel Xeon).", "rev-vdW-DF2 points that settle a minimum, and its search for lower states, in the DFT code, 2 runs (85 atoms): 40 s each on one H100.", "rev-vdW-DF2 points that settle a saddle, and its search for lower states, in the DFT code (85 atoms): 44 s on one H100.", "rev-vdW-DF2 single points that steer the search in the DFT code (85 atoms): 12 s on one H100.", "RPBE relaxation of a clean slab, 2 runs (84 atoms): 22 to 275 s each on 16 vCPUs (AMD EPYC).", "RPBE single point of a clean slab, with the search for lower states, in the DFT code (84 atoms): 259 s on 16 vCPUs (AMD EPYC).", "RPBE states of a free atom in the DFT code (1 atoms): 14 s on 8 vCPUs (AMD EPYC).", "RPBE points that settle a minimum, and its search for lower states, in the DFT code, 2 runs (85 atoms): 33 to 43 s each on one H100.", "RPBE points that settle a saddle, and its search for lower states, in the DFT code (85 atoms): 50 s on one H100."]}